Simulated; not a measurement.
{"formula": "Sr3AlAs3", "space_group": "Cmce", "property": "shifts of the vibrations at Γ with pressure", "method": {"name": "harmonic modes at Γ, from force constants by displacements in r²SCAN+rVV10, in cells with 2% less and more volume, with the shape and atoms relaxed", "program": "The DFT code, with our own scripts for the modes and their slopes", "known_error": "In our tests on 14 insulators without moments, half of 62 measured slopes, all under 10 cm⁻¹ per GPa, were met within 0.4, and nine in ten within 1.1."}, "notes": ["A Grüneisen parameter is −d ln ν/d ln V, and a slope is that times the frequency over the bulk modulus, both at zero pressure and 0 K.", "Under 50 cm⁻¹ neither a Grüneisen parameter nor a slope counts as a value, since a small error in the forces can change them much.", "In our tests, two codes' Grüneisen parameters differed by up to 0.15 for lines above 170 cm⁻¹, and mostly by up to 0.4 for those from 90 to 150, and none under 90 was compared. For a line near 90 cm⁻¹ that pressure softens fast, they were −5.9 and −4.4.", "Polar modes are taken at their transverse frequencies.", "The remaining notes are on the crystal's structure and ground state.", "The gap in r²SCAN+rVV10 is typically 20 to 30% too narrow, by our tests."], "caution": "The crystal's structure or ground state is in some doubt; see the notes after the results.", "structure": {"cell": {"a": 19.129, "b": 6.564, "c": 12.688}, "sites": [["Sr", "8f", 0, 0.174, 0.1512], ["Sr", "16g", 0.1769, 0.1877, 0.8687], ["Al", "8d", 0.4153, 0, 0], ["As", "8f", 0, 0.2096, 0.3976], ["As", "16g", 0.1586, 0.2042, 0.6201]], "relaxed_in": "r²SCAN+rVV10", "starting_structure": "a measured one from the Crystallography Open Database"}, "values": {"highest_mode_slope_cm-1_per_GPa": 6.2, "highest_mode_gruneisen_parameter": 0.84, "least_gruneisen_parameter_of_modes_from_50_cm-1": -0.7, "modes": [{"frequency_cm-1": 45, "symmetry": "Au", "allowed_in": "neither Raman nor infrared", "gruneisen_parameter": null, "slope_cm-1_per_GPa": null, "kinetic_energy_and_motion": "Sr 49%, As 46%"}, {"frequency_cm-1": 45, "symmetry": "B1u", "allowed_in": "infrared", "gruneisen_parameter": null, "slope_cm-1_per_GPa": null, "kinetic_energy_and_motion": "As 52%, Sr 42%"}, {"frequency_cm-1": 49, "symmetry": "B1g", "allowed_in": "Raman", "gruneisen_parameter": null, "slope_cm-1_per_GPa": null, "kinetic_energy_and_motion": "Sr 55%, As 42%"}, {"frequency_cm-1": 55, "symmetry": "B2g", "allowed_in": "Raman", "gruneisen_parameter": -0.7, "slope_cm-1_per_GPa": -0.8, "kinetic_energy_and_motion": "Sr 56%, As 43%"}, {"frequency_cm-1": 65, "symmetry": "Ag", "allowed_in": "Raman", "gruneisen_parameter": -0.2, "slope_cm-1_per_GPa": -0.3, "kinetic_energy_and_motion": "As 51%, Sr 49%"}, {"frequency_cm-1": 68, "symmetry": "B1u", "allowed_in": "infrared", "gruneisen_parameter": 1.0, "slope_cm-1_per_GPa": 1.4, "kinetic_energy_and_motion": "Sr 71%, As 29%"}, {"frequency_cm-1": 70, "symmetry": "B1g", "allowed_in": "Raman", "gruneisen_parameter": 0.7, "slope_cm-1_per_GPa": 1.0, "kinetic_energy_and_motion": "Sr 74%, As 26%"}, {"frequency_cm-1": 73, "symmetry": "B2g", "allowed_in": "Raman", "gruneisen_parameter": 0.9, "slope_cm-1_per_GPa": 1.4, "kinetic_energy_and_motion": "As 51%, Sr 45%"}, {"frequency_cm-1": 74, "symmetry": "B2u", "allowed_in": "infrared", "gruneisen_parameter": 1.4, "slope_cm-1_per_GPa": 2.1, "kinetic_energy_and_motion": "Sr 77%, As 20%"}, {"frequency_cm-1": 80, "symmetry": "B3g", "allowed_in": "Raman", "gruneisen_parameter": 0.6, "slope_cm-1_per_GPa": 0.9, "kinetic_energy_and_motion": "Sr 60%, As 40%"}, {"frequency_cm-1": 81, "symmetry": "B2u", "allowed_in": "infrared", "gruneisen_parameter": 0.8, "slope_cm-1_per_GPa": 1.3, "kinetic_energy_and_motion": "Sr 59%, As 41%"}, {"frequency_cm-1": 84, "symmetry": "Ag", "allowed_in": "Raman", "gruneisen_parameter": 0.8, "slope_cm-1_per_GPa": 1.4, "kinetic_energy_and_motion": "Sr 71%, As 28%"}, {"frequency_cm-1": 85, "symmetry": "B1u", "allowed_in": "infrared", "gruneisen_parameter": 1.6, "slope_cm-1_per_GPa": 2.9, "kinetic_energy_and_motion": "Sr 84%"}, {"frequency_cm-1": 86, "symmetry": "B3u", "allowed_in": "infrared", "gruneisen_parameter": 0.1, "slope_cm-1_per_GPa": 0.1, "kinetic_energy_and_motion": "Sr 54%, As 46%"}, {"frequency_cm-1": 87, "symmetry": "Au", "allowed_in": "neither Raman nor infrared", "gruneisen_parameter": 1.8, "slope_cm-1_per_GPa": 3.3, "kinetic_energy_and_motion": "Sr 72%, As 24%"}, {"frequency_cm-1": 89, "symmetry": "B2g", "allowed_in": "Raman", "gruneisen_parameter": 1.2, "slope_cm-1_per_GPa": 2.2, "kinetic_energy_and_motion": "Sr 88%"}, {"frequency_cm-1": 93, "symmetry": "B3g", "allowed_in": "Raman", "gruneisen_parameter": 1.6, "slope_cm-1_per_GPa": 3.1, "kinetic_energy_and_motion": "Sr 86%"}, {"frequency_cm-1": 94, "symmetry": "B3u", "allowed_in": "infrared", "gruneisen_parameter": 1.9, "slope_cm-1_per_GPa": 3.7, "kinetic_energy_and_motion": "Sr 81%, As 15%"}, {"frequency_cm-1": 95, "symmetry": "Ag", "allowed_in": "Raman", "gruneisen_parameter": 0.7, "slope_cm-1_per_GPa": 1.4, "kinetic_energy_and_motion": "Sr 72%, As 27%"}, {"frequency_cm-1": 96, "symmetry": "B1g", "allowed_in": "Raman", "gruneisen_parameter": 1.9, "slope_cm-1_per_GPa": 3.7, "kinetic_energy_and_motion": "Sr 66%, As 29%"}, {"frequency_cm-1": 102, "symmetry": "B1u", "allowed_in": "infrared", "gruneisen_parameter": 1.0, "slope_cm-1_per_GPa": 2.0, "kinetic_energy_and_motion": "Sr 73%, As 26%"}, {"frequency_cm-1": 102, "symmetry": "B2g", "allowed_in": "Raman", "gruneisen_parameter": 1.2, "slope_cm-1_per_GPa": 2.6, "kinetic_energy_and_motion": "Sr 74%, As 22%"}, {"frequency_cm-1": 102, "symmetry": "B1g", "allowed_in": "Raman", "gruneisen_parameter": 1.2, "slope_cm-1_per_GPa": 2.6, "kinetic_energy_and_motion": "Sr 57%, As 35%"}, {"frequency_cm-1": 103, "symmetry": "B3g", "allowed_in": "Raman", "gruneisen_parameter": 1.9, "slope_cm-1_per_GPa": 4.0, "kinetic_energy_and_motion": "Sr 76%, As 24%"}, {"frequency_cm-1": 106, "symmetry": "B2u", "allowed_in": "infrared", "gruneisen_parameter": 2.4, "slope_cm-1_per_GPa": 5.3, "kinetic_energy_and_motion": "Sr 58%, As 39%"}, {"frequency_cm-1": 106, "symmetry": "Au", "allowed_in": "neither Raman nor infrared", "gruneisen_parameter": 1.3, "slope_cm-1_per_GPa": 2.8, "kinetic_energy_and_motion": "Sr 81%, As 17%"}, {"frequency_cm-1": 108, "symmetry": "B2u", "allowed_in": "infrared", "gruneisen_parameter": 1.2, "slope_cm-1_per_GPa": 2.8, "kinetic_energy_and_motion": "Sr 85%"}, {"frequency_cm-1": 109, "symmetry": "B3g", "allowed_in": "Raman", "gruneisen_parameter": 1.3, "slope_cm-1_per_GPa": 3.0, "kinetic_energy_and_motion": "As 58%, Sr 41%"}, {"frequency_cm-1": 112, "symmetry": "Ag", "allowed_in": "Raman", "gruneisen_parameter": 1.4, "slope_cm-1_per_GPa": 3.4, "kinetic_energy_and_motion": "Sr 83%, As 17%"}, {"frequency_cm-1": 115, "symmetry": "B3g", "allowed_in": "Raman", "gruneisen_parameter": 1.0, "slope_cm-1_per_GPa": 2.5, "kinetic_energy_and_motion": "Sr 57%, As 40%"}, {"frequency_cm-1": 116, "symmetry": "B3u", "allowed_in": "infrared", "gruneisen_parameter": 1.5, "slope_cm-1_per_GPa": 3.5, "kinetic_energy_and_motion": "As 50%, Sr 47%"}, {"frequency_cm-1": 117, "symmetry": "Au", "allowed_in": "neither Raman nor infrared", "gruneisen_parameter": 1.6, "slope_cm-1_per_GPa": 3.9, "kinetic_energy_and_motion": "As 86%; bends Al₂As₆ groups"}, {"frequency_cm-1": 118, "symmetry": "B1g", "allowed_in": "Raman", "gruneisen_parameter": 1.7, "slope_cm-1_per_GPa": 4.2, "kinetic_energy_and_motion": "Sr 52%, As 48%"}, {"frequency_cm-1": 118, "symmetry": "Ag", "allowed_in": "Raman", "gruneisen_parameter": 2.0, "slope_cm-1_per_GPa": 4.9, "kinetic_energy_and_motion": "Sr 64%, As 35%"}, {"frequency_cm-1": 118, "symmetry": "B1u", "allowed_in": "infrared", "gruneisen_parameter": 1.9, "slope_cm-1_per_GPa": 4.8, "kinetic_energy_and_motion": "As 70%, Sr 28%; bends Al₂As₆ groups"}, {"frequency_cm-1": 119, "symmetry": "B2u", "allowed_in": "infrared", "gruneisen_parameter": 1.7, "slope_cm-1_per_GPa": 4.3, "kinetic_energy_and_motion": "As 68%, Sr 28%"}, {"frequency_cm-1": 119, "symmetry": "Au", "allowed_in": "neither Raman nor infrared", "gruneisen_parameter": 0.7, "slope_cm-1_per_GPa": 1.8, "kinetic_energy_and_motion": "Sr 62%, As 37%"}, {"frequency_cm-1": 121, "symmetry": "B3u", "allowed_in": "infrared", "gruneisen_parameter": 1.8, "slope_cm-1_per_GPa": 4.5, "kinetic_energy_and_motion": "Sr 60%, As 40%"}, {"frequency_cm-1": 123, "symmetry": "B2u", "allowed_in": "infrared", "gruneisen_parameter": 2.2, "slope_cm-1_per_GPa": 5.7, "kinetic_energy_and_motion": "As 55%, Sr 43%"}, {"frequency_cm-1": 128, "symmetry": "B3g", "allowed_in": "Raman", "gruneisen_parameter": 1.4, "slope_cm-1_per_GPa": 3.8, "kinetic_energy_and_motion": "Sr 88%"}, {"frequency_cm-1": 129, "symmetry": "B1u", "allowed_in": "infrared", "gruneisen_parameter": 1.9, "slope_cm-1_per_GPa": 5.0, "kinetic_energy_and_motion": "As 57%, Sr 42%"}, {"frequency_cm-1": 130, "symmetry": "B3u", "allowed_in": "infrared", "gruneisen_parameter": 1.5, "slope_cm-1_per_GPa": 4.0, "kinetic_energy_and_motion": "Sr 57%, As 40%"}, {"frequency_cm-1": 131, "symmetry": "B2g", "allowed_in": "Raman", "gruneisen_parameter": 2.2, "slope_cm-1_per_GPa": 6.0, "kinetic_energy_and_motion": "Sr 59%, As 40%"}, {"frequency_cm-1": 132, "symmetry": "Ag", "allowed_in": "Raman", "gruneisen_parameter": 1.8, "slope_cm-1_per_GPa": 5.1, "kinetic_energy_and_motion": "Sr 75%, As 25%"}, {"frequency_cm-1": 132, "symmetry": "Au", "allowed_in": "neither Raman nor infrared", "gruneisen_parameter": 1.7, "slope_cm-1_per_GPa": 4.7, "kinetic_energy_and_motion": "Sr 74%, As 26%"}, {"frequency_cm-1": 135, "symmetry": "B1g", "allowed_in": "Raman", "gruneisen_parameter": 1.6, "slope_cm-1_per_GPa": 4.7, "kinetic_energy_and_motion": "Sr 61%, As 37%"}, {"frequency_cm-1": 135, "symmetry": "B3g", "allowed_in": "Raman", "gruneisen_parameter": 1.6, "slope_cm-1_per_GPa": 4.7, "kinetic_energy_and_motion": "As 80%, Sr 20%; bends Al₂As₆ groups"}, {"frequency_cm-1": 136, "symmetry": "B2g", "allowed_in": "Raman", "gruneisen_parameter": 1.2, "slope_cm-1_per_GPa": 3.3, "kinetic_energy_and_motion": "As 66%, Sr 32%"}, {"frequency_cm-1": 138, "symmetry": "B2g", "allowed_in": "Raman", "gruneisen_parameter": 1.3, "slope_cm-1_per_GPa": 3.7, "kinetic_energy_and_motion": "As 73%, Sr 24%"}, {"frequency_cm-1": 140, "symmetry": "B2u", "allowed_in": "infrared", "gruneisen_parameter": 1.6, "slope_cm-1_per_GPa": 4.8, "kinetic_energy_and_motion": "As 71%, Sr 26%; bends Al₂As₆ groups"}, {"frequency_cm-1": 141, "symmetry": "Ag", "allowed_in": "Raman", "gruneisen_parameter": 2.0, "slope_cm-1_per_GPa": 5.9, "kinetic_energy_and_motion": "Sr 55%, As 45%"}, {"frequency_cm-1": 142, "symmetry": "B1u", "allowed_in": "infrared", "gruneisen_parameter": 1.9, "slope_cm-1_per_GPa": 5.5, "kinetic_energy_and_motion": "Sr 53%, As 46%"}, {"frequency_cm-1": 144, "symmetry": "B2u", "allowed_in": "infrared", "gruneisen_parameter": 0.9, "slope_cm-1_per_GPa": 2.6, "kinetic_energy_and_motion": "Sr 50%, As 44%"}, {"frequency_cm-1": 145, "symmetry": "B1g", "allowed_in": "Raman", "gruneisen_parameter": 0.9, "slope_cm-1_per_GPa": 2.8, "kinetic_energy_and_motion": "As 89%; bends Al₂As₆ groups"}, {"frequency_cm-1": 146, "symmetry": "Ag", "allowed_in": "Raman", "gruneisen_parameter": 1.3, "slope_cm-1_per_GPa": 3.9, "kinetic_energy_and_motion": "As 75%, Sr 24%; bends Al₂As₆ groups"}, {"frequency_cm-1": 147, "symmetry": "B3u", "allowed_in": "infrared", "gruneisen_parameter": 1.7, "slope_cm-1_per_GPa": 5.1, "kinetic_energy_and_motion": "As 57%, Sr 43%"}, {"frequency_cm-1": 147, "symmetry": "Au", "allowed_in": "neither Raman nor infrared", "gruneisen_parameter": 1.7, "slope_cm-1_per_GPa": 5.3, "kinetic_energy_and_motion": "As 58%, Sr 42%"}, {"frequency_cm-1": 148, "symmetry": "B3g", "allowed_in": "Raman", "gruneisen_parameter": 1.5, "slope_cm-1_per_GPa": 4.5, "kinetic_energy_and_motion": "As 56%, Sr 43%"}, {"frequency_cm-1": 149, "symmetry": "B1u", "allowed_in": "infrared", "gruneisen_parameter": 1.5, "slope_cm-1_per_GPa": 4.7, "kinetic_energy_and_motion": "As 64%, Sr 29%"}, {"frequency_cm-1": 151, "symmetry": "B2g", "allowed_in": "Raman", "gruneisen_parameter": 1.3, "slope_cm-1_per_GPa": 4.1, "kinetic_energy_and_motion": "As 73%, Sr 18%; bends Al₂As₆ groups"}, {"frequency_cm-1": 153, "symmetry": "B1g", "allowed_in": "Raman", "gruneisen_parameter": 1.3, "slope_cm-1_per_GPa": 4.3, "kinetic_energy_and_motion": "As 73%, Sr 22%; bends Al₂As₆ groups"}, {"frequency_cm-1": 155, "symmetry": "Ag", "allowed_in": "Raman", "gruneisen_parameter": 1.0, "slope_cm-1_per_GPa": 3.1, "kinetic_energy_and_motion": "As 87%; bends Al₂As₆ groups"}, {"frequency_cm-1": 163, "symmetry": "B1u", "allowed_in": "infrared", "gruneisen_parameter": 1.6, "slope_cm-1_per_GPa": 5.3, "kinetic_energy_and_motion": "As 75%, Sr 21%; bends Al₂As₆ groups"}, {"frequency_cm-1": 166, "symmetry": "B3g", "allowed_in": "Raman", "gruneisen_parameter": 1.1, "slope_cm-1_per_GPa": 3.9, "kinetic_energy_and_motion": "As 75%, Sr 21%; bends Al₂As₆ groups"}, {"frequency_cm-1": 169, "symmetry": "B2u", "allowed_in": "infrared", "gruneisen_parameter": 1.4, "slope_cm-1_per_GPa": 4.9, "kinetic_energy_and_motion": "As 79%, Sr 18%; bends Al₂As₆ groups"}, {"frequency_cm-1": 193, "symmetry": "B3u", "allowed_in": "infrared", "gruneisen_parameter": 1.18, "slope_cm-1_per_GPa": 4.7, "kinetic_energy_and_motion": "As 95%; stretches Al–As"}, {"frequency_cm-1": 196, "symmetry": "Au", "allowed_in": "neither Raman nor infrared", "gruneisen_parameter": 1.18, "slope_cm-1_per_GPa": 4.8, "kinetic_energy_and_motion": "As 94%; stretches Al–As"}, {"frequency_cm-1": 209, "symmetry": "Ag", "allowed_in": "Raman", "gruneisen_parameter": 1.2, "slope_cm-1_per_GPa": 5.2, "kinetic_energy_and_motion": "As 97%; stretches Al–As symmetrically"}, {"frequency_cm-1": 214, "symmetry": "B3g", "allowed_in": "Raman", "gruneisen_parameter": 1.19, "slope_cm-1_per_GPa": 5.3, "kinetic_energy_and_motion": "As 93%; stretches Al–As symmetrically"}, {"frequency_cm-1": 298, "symmetry": "B1g", "allowed_in": "Raman", "gruneisen_parameter": 1.11, "slope_cm-1_per_GPa": 6.9, "kinetic_energy_and_motion": "Al 89%; stretches Al–As antisymmetrically"}, {"frequency_cm-1": 298, "symmetry": "B2g", "allowed_in": "Raman", "gruneisen_parameter": 1.1, "slope_cm-1_per_GPa": 6.8, "kinetic_energy_and_motion": "Al 88%; stretches Al–As antisymmetrically"}, {"frequency_cm-1": 312, "symmetry": "Au", "allowed_in": "neither Raman nor infrared", "gruneisen_parameter": 1.07, "slope_cm-1_per_GPa": 7.0, "kinetic_energy_and_motion": "Al 85%; stretches Al–As"}, {"frequency_cm-1": 320, "symmetry": "B3u", "allowed_in": "infrared", "gruneisen_parameter": 1.03, "slope_cm-1_per_GPa": 6.9, "kinetic_energy_and_motion": "Al 85%; stretches Al–As"}, {"frequency_cm-1": 321, "symmetry": "B2g", "allowed_in": "Raman", "gruneisen_parameter": 1.12, "slope_cm-1_per_GPa": 7.5, "kinetic_energy_and_motion": "Al 86%; stretches Al–As antisymmetrically"}, {"frequency_cm-1": 324, "symmetry": "B1g", "allowed_in": "Raman", "gruneisen_parameter": 1.08, "slope_cm-1_per_GPa": 7.3, "kinetic_energy_and_motion": "Al 85%; stretches Al–As antisymmetrically"}, {"frequency_cm-1": 325, "symmetry": "B1u", "allowed_in": "infrared", "gruneisen_parameter": 1.14, "slope_cm-1_per_GPa": 7.7, "kinetic_energy_and_motion": "Al 85%; stretches Al–As antisymmetrically"}, {"frequency_cm-1": 337, "symmetry": "B2u", "allowed_in": "infrared", "gruneisen_parameter": 1.04, "slope_cm-1_per_GPa": 7.3, "kinetic_energy_and_motion": "Al 82%, As 15%; stretches Al–As antisymmetrically"}, {"frequency_cm-1": 345, "symmetry": "B3g", "allowed_in": "Raman", "gruneisen_parameter": 1.04, "slope_cm-1_per_GPa": 7.5, "kinetic_energy_and_motion": "Al 87%; stretches Al–As symmetrically"}, {"frequency_cm-1": 350, "symmetry": "B1u", "allowed_in": "infrared", "gruneisen_parameter": 0.84, "slope_cm-1_per_GPa": 6.1, "kinetic_energy_and_motion": "Al 86%; stretches Al–As"}, {"frequency_cm-1": 353, "symmetry": "Ag", "allowed_in": "Raman", "gruneisen_parameter": 1.03, "slope_cm-1_per_GPa": 7.6, "kinetic_energy_and_motion": "Al 86%; stretches Al–As symmetrically"}, {"frequency_cm-1": 354, "symmetry": "B2u", "allowed_in": "infrared", "gruneisen_parameter": 0.84, "slope_cm-1_per_GPa": 6.2, "kinetic_energy_and_motion": "Al 83%; stretches Al–As"}], "bulk_modulus_GPa": 48, "percent_change_of_axes_for_1_percent_of_volume": {"a": 0.35, "b": 0.36, "c": 0.3}}, "ground_state": {"method": "r²SCAN+rVV10", "program": "dft", "energy_above_hull_meV_per_atom": 0, "magnetic_order": "none"}, "notes_on_the_results": {"notes": ["A separate calculation of its harmonic spectrum, by frozen waves, found no imaginary mode at its own wavevectors.", "The remaining notes are on the crystal's structure and ground state.", "Learned potentials relaxed some other structures of this formula and put them higher, and DFT didn't calculate them, so one may still be lower."]}, "run_times": {"this_property": ["r²SCAN+rVV10 relaxation in a fixed cell, 6 runs (28 atoms, 48 k-points): from 20 s (1 step) to 51 s (4 steps) on 16 vCPUs (AMD EPYC), summing to 4.0 min.", "r²SCAN+rVV10 finite-difference Γ-point phonons with their ground state, 4 runs (28 atoms): from 14 min to 37 min (both of those: 120 k-points) on 16 vCPUs, summing to 1.8 h.", "Together these used 29 vCPU-hours."]}}